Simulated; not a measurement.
{"formula": "Mg4TiN4", "space_group": "P-1", "property": "band gap", "method": {"name": "HSE06, without phonons or spin–orbit coupling, but for the values that name the coupling", "program": "dft", "known_error": "In our tests on 150 semiconductors to which it gave 1 to 4 eV, HSE06 missed the measured gap by 0.3 eV on average, and was up to about 1 eV too narrow in ionic ones."}, "notes": ["Coordinates of k are in the reciprocal axes of the conventional cell."], "structure": {"cell": {"a": 5.425, "b": 5.443, "c": 8.218, "alpha": 70.68, "beta": 83.6, "gamma": 68.86}, "sites": [["Mg", "2i", 0.2269, 0.3235, 0.2957], ["Mg", "2i", 0.2366, 0.5549, 0.9258], ["Mg", "2i", 0.2421, 0.9793, 0.0867], ["Mg", "2i", 0.2548, 0.74, 0.5028], ["Ti", "2i", 0.2221, 0.1072, 0.7302], ["N", "2i", 0.0063, 0.9148, 0.696], ["N", "2i", 0.0101, 0.309, 0.8792], ["N", "2i", 0.3404, 0.3196, 0.5268], ["N", "2i", 0.4929, 0.8088, 0.8915]], "relaxed_in": "r²SCAN", "starting_structure": "a calculated one from the Materials Project"}, "values": {"band_gap_eV": 2.78, "gap_type": "indirect", "valence_top_at": "zone-boundary point k = (0.5, 0, −0.5)", "conduction_bottom_at": "Γ", "least_direct_gap_eV": 2.9, "least_direct_gap_at": "Γ", "band_gap_with_spin_orbit_eV": 2.78}, "ground_state": {"method": "r²SCAN", "program": "dft", "energy_above_hull_meV_per_atom": 34, "band_gap_eV": 2.23, "magnetic_order": "none"}, "notes_on_the_results": {"notes": ["Spin–orbit coupling doesn't change the gap in r²SCAN on this structure, and so is taken not to change HSE06's."]}, "run_times": {"this_property": ["HSE06 single point with band energies (18 atoms, 60 k-points, bands at 1 k-point): 78 s on 16 vCPUs (AMD EPYC).", "r²SCAN+SOC single point with band energies (18 atoms, 60 k-points, with a search for the band edges): 6.8 min on 16 vCPUs (Intel Xeon).", "Together these used 2.2 vCPU-hours.", "Of these, the runs added for a study of the band edges with spin–orbit coupling used 1.8 vCPU-hours."]}}